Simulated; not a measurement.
{"material": "C2/c Nb₂O₅(001) on Im-3m Nb(110)", "what": "A dielectric film's permittivity, and the inverse capacitance of its ideal interface, calculated in r²SCAN+rVV10", "check_against_measurements": "The interface capacitance from this method failed its check against measurements, so it is only an ideal, abrupt interface's and shouldn't be taken for a real device's. On six measured capacitors it did worse than guessing, being about 60 m²/F too low for two of amorphous Al₂O₃, for which sapphire stood in, and from 7 too low to 9 too high for the others. The permittivities were far better than guessing, but also missed the bars that were set beforehand: the static one through a few crystals with soft modes, and the electronic one narrowly.", "cell": {"method": "Both lattices are from r²SCAN+rVV10 in VASP, and the electrode is strained to fit the film. This is the pair's smallest fit, whose faces needn't be those that would grow. The learned potential PET-MAD, with D3's dispersion, relaxed 32 placings and chose the endings and how the two lie. r²SCAN+rVV10 in our DFT code then relaxed the stack to 0.01 eV/Å, within any symmetry that it nearly had, and with the electrode's last 3 Å held where that potential left it. The DFT runs have no spin. It wasn't searched for unstable modes, and nothing tests whether the two would react.", "film": {"bulk_lattice_lengths_A": [12.77, 4.868, 5.545], "atoms": 126, "thickness_between_outer_atoms_A": 24.4, "plane_at_the_interface_before_relaxing": "2 O"}, "electrode": {"bulk_lattice_lengths_A": [3.294, 3.294, 3.294], "atoms": 40, "thickness_between_outer_atoms_A": 9.5, "plane_at_the_interface_before_relaxing": "8 Nb", "strain_in_the_plane": "+3.7% and −2.4%"}, "shortest_distance_across": "2.07 Å, from the electrode's Nb to the film's O"}, "with_frozen_ions": {"method": "r²SCAN+rVV10, with electrons and then holes drawn in by a charged sheet over the film. The ions are frozen.", "program": "our DFT code", "no_value": "The gate changed the filling of the film's own levels by more than our limit, which is 2% of the added carriers, with both electrons and holes. That says nothing of a real stack's leakage, since this functional's gaps are too narrow and the levels may belong to the film's cut faces."}, "bulk_crystal": {"method": "The dielectric response of the film's bulk crystal in r²SCAN+rVV10, along the film's normal, at 0 K and in a fixed cell", "program": "our DFT code", "known_error": "Against measurements, the electronic value was 5% too high on average (41 crystals). The static one was a median of 5% off (43), but up to 60% too high where a mode is soft, and over three times too high in rutile.", "pressure_at_this_lattice_GPa": 0.1, "static_permittivity": 24.8, "electronic_permittivity": 5.45}, "structure": {"about": "As relaxed above. The first 126 atoms are the film's.", "cell_in_the_plane_A": [[2.434, 6.385], [-7.302, 6.385]], "symbols": "O O Nb O Nb O O O O Nb O Nb O O O O Nb O Nb O O O O Nb O Nb O O O O Nb O Nb O O O O Nb O Nb O O O O Nb O Nb O O O O Nb O Nb O O O O Nb O Nb O O O O Nb O Nb O O O O Nb O Nb O O O O Nb O Nb O O O O Nb O Nb O O O O Nb O Nb O O O O Nb O Nb O O O O Nb O Nb O O O O Nb O Nb O O O O Nb O Nb O O Nb Nb Nb Nb Nb Nb Nb Nb Nb Nb Nb Nb Nb Nb Nb Nb Nb Nb Nb Nb Nb Nb Nb Nb Nb Nb Nb Nb Nb Nb Nb Nb Nb Nb Nb Nb Nb Nb Nb Nb", "positions_A": "-0.33 1.81 40.79; -5.18 9.25 39.83; -3.71 7.92 39.41; 0.72 6.00 39.63; 1.08 4.20 39.05; -0.51 3.36 38.49; 0.18 0.86 38.12; -5.31 10.83 37.54; -4.68 8.23 37.14; -6.18 7.18 36.56; -0.62 5.40 36.57; -1.32 3.59 36.46; 0.22 2.60 35.85; -2.85 6.48 35.37; -4.71 9.99 34.94; -5.36 7.47 34.50; -3.83 6.44 33.86; 0.35 4.65 33.85; -6.27 9.25 33.81; -0.50 1.85 33.18; -2.30 5.72 32.69; -5.30 9.24 32.30; -4.66 6.73 31.82; -1.32 5.70 31.18; -0.63 3.92 31.17; -3.75 8.52 31.15; 0.21 1.11 30.51; -5.29 11.37 30.01; -4.73 8.50 29.64; -0.49 6.00 29.14; 1.03 4.97 28.50; 0.34 3.19 28.49; -6.27 7.79 28.48; -2.93 6.77 27.83; -4.73 10.64 27.33; -5.29 7.78 26.97; 0.21 5.27 26.46; -1.32 4.25 25.81; -0.63 2.46 25.81; -3.75 7.07 25.80; -2.23 6.04 25.15; -5.28 9.92 24.65; -4.73 7.06 24.29; -0.48 4.55 23.79; 1.04 3.51 23.14; 0.35 1.74 23.14; -6.24 6.34 23.10; -5.34 11.69 22.46; -4.75 9.18 21.95; -5.25 6.35 21.61; 0.19 3.83 21.13; -3.76 9.11 20.44; -2.97 7.37 20.42; 1.14 5.62 20.48; -4.70 10.96 19.71; -5.11 8.40 19.18; 0.12 5.70 18.98; -0.38 3.14 18.58; -6.32 8.49 17.78; -7.05 6.70 17.57; -1.05 4.81 17.63; -5.03 9.88 16.94; 0.57 5.36 16.48; -2.77 8.19 40.79; -2.74 2.86 39.83; -1.28 1.53 39.41; -4.15 6.00 39.63; -3.79 4.20 39.05; -2.94 9.75 38.49; -2.25 7.25 38.12; -2.88 4.44 37.54; 0.19 8.23 37.14; -1.31 7.18 36.56; -5.49 5.40 36.57; -3.75 9.98 36.46; -2.22 8.98 35.85; 2.02 6.48 35.37; -2.27 3.60 34.94; -0.49 7.47 34.50; 1.04 6.44 33.86; -4.52 4.65 33.85; -1.40 9.25 33.81; -2.93 8.23 33.18; -4.73 12.11 32.69; -2.87 2.85 32.30; 0.21 6.73 31.82; -6.19 5.70 31.18; -3.07 10.30 31.17; -1.32 2.13 31.15; -2.22 7.50 30.51; -2.85 4.99 30.00; -2.29 2.12 29.64; -5.36 6.00 29.14; -3.83 4.97 28.49; -2.09 9.57 28.49; -1.40 7.79 28.47; -0.49 0.38 27.83; -2.30 4.26 27.32; -0.42 7.78 26.97; -4.66 5.27 26.46; -3.75 10.64 25.82; -3.06 8.85 25.81; 1.12 7.06 25.80; -7.09 6.04 25.16; -2.85 3.53 24.63; 0.13 7.06 24.29; -5.36 4.55 23.78; -3.85 3.51 23.13; -2.11 8.12 23.13; -1.39 6.34 23.13; -2.91 5.30 22.46; -2.35 2.80 21.94; -0.40 6.35 21.63; -2.24 10.21 21.09; -1.31 2.78 20.47; -0.57 1.01 20.47; -3.67 5.56 20.44; -2.21 4.57 19.68; -0.22 8.37 19.13; -4.71 5.67 18.95; -2.82 9.53 18.51; -1.36 8.59 17.74; -1.80 6.79 17.04; -3.73 11.27 17.83; -2.69 3.75 17.03; -4.98 5.66 16.36; -0.74 5.85 6.00; -1.34 4.26 8.22; -0.72 5.84 10.57; -1.33 4.20 12.87; -0.85 5.93 15.08; 0.78 3.46 6.00; 0.18 1.86 8.22; 0.79 3.46 10.58; 0.14 1.86 12.94; 0.79 3.60 15.30; -5.00 7.45 6.00; -5.60 5.85 8.22; -5.03 7.46 10.56; -5.64 5.85 12.87; -5.01 7.29 15.08; -3.48 5.05 6.00; -1.65 9.84 8.22; -3.47 5.04 10.56; -1.66 9.80 12.85; -3.46 4.83 15.21; -1.96 2.66 6.00; -0.13 7.45 8.22; -1.92 2.63 10.57; -0.08 7.43 12.90; -1.87 2.68 15.29; 2.00 6.65 6.00; 1.39 5.05 8.22; 1.97 6.66 10.58; 1.39 5.06 12.92; 1.93 6.67 15.48; -3.78 10.64 6.00; -4.39 9.05 8.22; -3.80 10.66 10.58; -4.46 9.04 12.88; -3.75 10.46 15.24; -2.26 8.25 6.00; -2.87 6.65 8.22; -2.26 8.26 10.56; -2.91 6.61 12.81; -2.35 8.11 15.01"}, "run_times": ["structure search with the learned potential PET-MAD and D3 (166 atoms): 262 s on 16 vCPUs (AMD EPYC).", "r²SCAN+rVV10 relaxation of the stack in our DFT code (166 atoms): 1,121 s on 32 vCPUs (AMD EPYC).", "r²SCAN+rVV10 gating of the stack with frozen ions in our DFT code, 2 runs (166 atoms): 537 to 592 s each on 32 vCPUs (AMD EPYC).", "r²SCAN+rVV10 dielectric response of the bulk crystal in our DFT code (14 atoms): 146 s on 16 vCPUs (AMD EPYC)."]}